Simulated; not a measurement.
{"formula": "AgPO2F2", "space_group": "C2/c", "property": "refractive index and optical absorption", "method": {"name": "r²SCAN by independent particles, moved to HSE06's gap, without excitons, local fields, phonons or spin–orbit coupling", "program": "dft", "known_error": "In our tests on 54 crystals with direct gaps over 1.2 eV, it missed the refractive index measured below the gap by 3% on average, while Abbe numbers were about a quarter too high, and absorption near the edge was often only half the measured."}, "notes": ["The onsets share the error of HSE06's gap. In our tests on 80 compounds of Cu or Ag, HSE06 missed the measured gap by 0.35 eV on average, and was usually too narrow.", "The remaining notes are on the crystal's structure and ground state.", "r²SCAN puts Cu's and Ag's filled d levels too high, so such a compound's gap is typically 0.8 to 1.5 eV too narrow, and can close."], "caution": "Some of these results are doubtful; see the notes after them.", "values": {"refractive_index_at_long_wavelengths": 1.54, "electronic_permittivity": 2.37, "refractive_index_at_589_nm": 1.55, "refractive_index_at_589_nm_by_polarisation": {"along b": 1.54, "along a": 1.55, "perpendicular to the ab plane": 1.57}, "birefringence_at_long_wavelengths": 0.023, "birefringence_at_589_nm": 0.026, "abbe_number": 55, "onset_of_direct_absorption_at_1_per_μm_eV": 4.76, "onset_above_band_gap_eV": 1.18, "onset_of_direct_absorption_at_10_per_μm_eV": 7.4, "direct_absorption_at_589_nm_per_μm": 0, "efficiency_of_an_ideal_solar_cell_0.5_μm_thick_by_direct_absorption_percent": 0.0}, "structure": {"cell": {"a": 11.615, "b": 24.221, "c": 5.985, "beta": 116.49}, "sites": [["Ag", "8f", 0.0715, 0.0585, 0.0291], ["Ag", "8f", 0.1634, 0.1875, 0.8926], ["P", "4e", 0, 0.1882, 0.25], ["P", "4e", 0, 0.6851, 0.25], ["P", "8f", 0.241, 0.0686, 0.687], ["O", "8f", 0.0034, 0.1574, 0.0375], ["O", "8f", 0.123, 0.2838, 0.8693], ["O", "8f", 0.1351, 0.0383, 0.4774], ["O", "8f", 0.2202, 0.0899, 0.8991], ["F", "8f", 0.0065, 0.3565, 0.559], ["F", "8f", 0.1136, 0.2297, 0.355], ["F", "8f", 0.1367, 0.4673, 0.2137], ["F", "8f", 0.2163, 0.3831, 0.4291]], "relaxed_in": "r²SCAN", "starting_structure": "a calculated one from the Materials Project"}, "ground_state": {"method": "r²SCAN", "program": "dft", "energy_above_hull_meV_per_atom": 0, "magnetic_order": "none"}, "notes_on_the_results": {"notes": ["Every transition is moved up by 1.34 eV, which makes the least direct gap 3.60 eV, as in HSE06. The band gap in HSE06 is 3.58 eV, and without phonons nothing is absorbed between the two.", "The transition across r²SCAN's least direct gap, at Γ, is forbidden or nearly so: its Kane energy 2|p|²/m is under 0.01 eV. No transition at that point up to 3.0 eV higher has a mean Kane energy of 1 eV.", "Direct absorption that is under 1 per μm, but can still matter in a thick piece, begins at the least direct gap of 3.60 eV.", "Some polarisation reaches 1 per μm at 4.28 eV, but from 4.44 to 4.66 eV none does, and only at 5.06 eV do they all. The first polarisation lies at 8° from c and the last along b, 90° apart. In between, the strongest absorption falls back to 0.75 per μm, at 4.59 eV.", "Up to 11 eV, the mean ε₂, smoothed, has a peak of 1.9 at 10.6 eV.", "A weaker band lies below the main absorption, and the onset at 1 per μm may be either's."]}, "run_times": {"this_property": ["HSE06 single point with band energies (48 atoms, 12 k-points, bands at 4 k-points): 61 s on 32 vCPUs (AMD EPYC).", "r²SCAN single point with independent-particle optics, 2 runs (48 atoms, 36 k-points): 53 s (1 k-point for the optics, 70 empty bands) and 25 min (155 empty bands) on 16 vCPUs (AMD EPYC).", "Together these used 7.3 vCPU-hours."]}}